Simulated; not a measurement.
{"formula": "Sr3Te2S", "space_group": "P-3m1", "property": "Bader charges", "method": {"name": "r²SCAN+rVV10, with Bader's analysis of the density", "program": "our DFT code", "known_error": "In our tests on over 100 crystals, our DFT code's and VASP's mean charges of an element differed by 0.01 e in the median, and by about 0.3 e at most, in perchlorates, where our DFT code's match a calculation with all the electrons."}, "notes": ["A Bader charge is not an oxidation state: in a salt it's usually smaller, and in an alloy it also counts how the atoms share the space.", "Our own script averages the atoms' charges, and gives any maximum of the density on a bond between two like atoms of a non-metal or metalloid to those atoms.", "The values leave out spin–orbit coupling.", "The remaining notes are on the crystal's structure and ground state.", "The gap in r²SCAN+rVV10 is typically 20 to 30% too narrow, by our tests.", "With spin–orbit coupling a gap in r²SCAN+rVV10 is usually too narrow, so it needn't be nearer the real one than the gap without."], "values": {"mean_charges_e": {"Sr": 1.49, "Te": -1.47, "S": -1.55}, "mean_basin_volumes_Å3": {"Sr": 20.1, "Te": 50.9, "S": 39.0}}, "structure": {"cell": {"a": 4.55, "c": 11.216}, "sites": [["Sr", "1a", 0, 0, 0], ["Sr", "2d", "1/3", "2/3", 0.3537], ["Te", "2d", "1/3", "2/3", 0.8233], ["S", "1b", 0, 0, 0.5]], "relaxed_in": "r²SCAN+rVV10", "starting_structure": "a calculated one from the Open Quantum Materials Database"}, "ground_state": {"method": "r²SCAN+rVV10", "program": "our DFT code", "energy_above_hull_meV_per_atom": 37, "magnetic_order": "none"}, "run_times": {"this_property": ["Our DFT code, r²SCAN+rVV10 single point with Bader charges (6 atoms, 243 k-points): 13 s on 4 vCPUs (AMD EPYC)."]}}